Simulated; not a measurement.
{"series": "Dopants on 6.25% of the B sites of cubic BN (5.3×10²¹ cm⁻³)", "what_changes": "the dopant", "about": "These values are gathered from the members' own records, and the series may have further members that aren't given here. A pair of members is compared in the methods that have both. The methods disagree on it if two put it in opposite orders, each by more than any stated margin, and it's otherwise too close to tell if one is within that margin. Signs are counted likewise. A percentage is null where the mean size is within the margin. Agreement between methods doesn't show that they're right.", "quantities": [{"quantity": "free electrons for each dopant, with holes negative", "methods_and_checks": ["Plane-wave PAW calculations in VASP 6.6.1 (our patched build) of ordered supercells with the undoped lattice, on r²SCAN's structures (with rVV10 in a layered host), with no spin–orbit coupling. Our own script unfolds their bands onto the host's."], "members": [{"member": "Be", "note": "In HSE06, r²SCAN, TASK and LAK its effect on the Fermi level is uncertain.", "HSE06": -1.0, "r²SCAN": -1.0, "TASK": -1.0, "LAK": -1.0}, {"member": "C", "note": "It lowers its site's symmetry to the point group 3m. In HSE06, r²SCAN, TASK and LAK it has a moment. In HSE06, r²SCAN, TASK and LAK a band edge isn't well defined.", "HSE06": 0.0, "r²SCAN": 0.0, "TASK": 0.0, "LAK": 0.0}, {"member": "Mg", "note": "In HSE06 its effect on the Fermi level is uncertain. In HSE06 it mixes so much with the band that its mass is rough.", "HSE06": -1.0, "r²SCAN": -1.0, "TASK": -1.0, "LAK": -1.0}, {"member": "Si", "note": "In HSE06, r²SCAN, TASK and LAK its effect on the Fermi level is uncertain.", "HSE06": 1.0, "r²SCAN": 1.0, "TASK": 1.0, "LAK": 1.0}, {"member": "Zn", "note": "In HSE06, r²SCAN, TASK and LAK its carriers are neither clearly free nor clearly bound. In HSE06, r²SCAN, TASK and LAK a band edge isn't well defined."}, {"member": "Ge", "note": "In HSE06, r²SCAN, TASK and LAK its effect on the Fermi level is uncertain.", "HSE06": 1.0, "r²SCAN": 1.0, "TASK": 1.0, "LAK": 1.0}, {"member": "Cd", "note": "In HSE06, r²SCAN, TASK and LAK it has a moment. In HSE06, r²SCAN, TASK and LAK its carriers are neither clearly free nor clearly bound. In HSE06, r²SCAN, TASK and LAK a band edge isn't well defined."}, {"member": "Sn", "note": "In HSE06, r²SCAN, TASK and LAK its effect on the Fermi level is uncertain. In TASK it mixes so much with the band that its mass is rough.", "HSE06": 1.0, "r²SCAN": 1.0, "TASK": 1.0, "LAK": 1.0}], "agreement": {"margin": 0.15, "all methods": {"on_each_member's_sign": {"agree": 5, "disagree": 0, "too_close_to_tell": 1}, "on_each_pair's_order": {"agree": 11, "disagree": 0, "too_close_to_tell": 4}}, "r²SCAN against HSE06": {"on_each_member's_sign": {"agree": 5, "disagree": 0, "too_close_to_tell": 1}, "on_each_pair's_order": {"agree": 11, "disagree": 0, "too_close_to_tell": 4}, "mean_difference": 0.0, "mean_absolute_difference_as_percent_of_the_mean_size": 0.0, "mean_absolute_difference_in_changes_between_members_as_percent_of_their_mean_size": 0.0}, "TASK against HSE06": {"on_each_member's_sign": {"agree": 5, "disagree": 0, "too_close_to_tell": 1}, "on_each_pair's_order": {"agree": 11, "disagree": 0, "too_close_to_tell": 4}, "mean_difference": 0.0, "mean_absolute_difference_as_percent_of_the_mean_size": 0.0, "mean_absolute_difference_in_changes_between_members_as_percent_of_their_mean_size": 0.0}, "LAK against HSE06": {"on_each_member's_sign": {"agree": 5, "disagree": 0, "too_close_to_tell": 1}, "on_each_pair's_order": {"agree": 11, "disagree": 0, "too_close_to_tell": 4}, "mean_difference": 0.0, "mean_absolute_difference_as_percent_of_the_mean_size": 0.0, "mean_absolute_difference_in_changes_between_members_as_percent_of_their_mean_size": 0.0}}}, {"quantity": "the change in the gap between the host's band edges, at the undoped lattice, in eV", "methods_and_checks": ["Plane-wave PAW calculations in VASP 6.6.1 (our patched build) of ordered supercells with the undoped lattice, on r²SCAN's structures (with rVV10 in a layered host), with no spin–orbit coupling. Our own script unfolds their bands onto the host's. None of these functionals has the carriers' dynamical screening, which narrows a real doped crystal's gap, and only the hybrid has part of their exchange. The gap's narrowing by carriers missed our check: for Si in β-Ga₂O₃ and Zn in GaAs, HSE06 gave only about 12% of that inferred from measurements, and the meta-GGAs about 5%. For 11 isovalent dopants in tetrahedral hosts and In₂O₃, HSE06's change of gap, with the lattice free, always had the measured sign, and a median error of 0.02 eV, or 18% (15 to 34% in the meta-GGAs). It missed our check on the differences between one host's dopants. The array's shape matters. For 147 dopants in two shapes of cell, scaled to one concentration, r²SCAN's change of gap differed by a median of 0.012 eV (28% of it), and for one in ten by over 0.04 eV, or more than its own size. The edges are the host's own, at Γ and at X, and each is the mean of any states that the dopant splits, at one k-point of the cell. Its own states, a split-off one or another valley may lie further into the gap."], "members": [{"member": "Be", "note": "In HSE06, r²SCAN, TASK and LAK its effect on the Fermi level is uncertain.", "HSE06": -0.151, "r²SCAN": 0.009, "TASK": 0.026, "LAK": -0.004}, {"member": "C", "note": "It lowers its site's symmetry to the point group 3m. In HSE06, r²SCAN, TASK and LAK it has a moment. In HSE06, r²SCAN, TASK and LAK a band edge isn't well defined."}, {"member": "Mg", "note": "In HSE06 its effect on the Fermi level is uncertain. In HSE06 it mixes so much with the band that its mass is rough.", "HSE06": -0.412, "r²SCAN": -0.271, "TASK": -0.218, "LAK": -0.308}, {"member": "Si", "note": "In HSE06, r²SCAN, TASK and LAK its effect on the Fermi level is uncertain.", "HSE06": -0.465, "r²SCAN": -0.305, "TASK": -0.385, "LAK": -0.387}, {"member": "Zn", "note": "In HSE06, r²SCAN, TASK and LAK its carriers are neither clearly free nor clearly bound. In HSE06, r²SCAN, TASK and LAK a band edge isn't well defined."}, {"member": "Ge", "note": "In HSE06, r²SCAN, TASK and LAK its effect on the Fermi level is uncertain.", "HSE06": -0.432, "r²SCAN": -0.28, "TASK": -0.365, "LAK": -0.363}, {"member": "Cd", "note": "In HSE06, r²SCAN, TASK and LAK it has a moment. In HSE06, r²SCAN, TASK and LAK its carriers are neither clearly free nor clearly bound. In HSE06, r²SCAN, TASK and LAK a band edge isn't well defined."}, {"member": "Sn", "note": "In HSE06, r²SCAN, TASK and LAK its effect on the Fermi level is uncertain. In TASK it mixes so much with the band that its mass is rough.", "HSE06": -0.471, "r²SCAN": -0.343, "TASK": -0.429, "LAK": -0.471}], "agreement": {"margin": 0.01, "all methods": {"on_each_member's_sign": {"agree": 4, "disagree": 1}, "on_each_pair's_order": {"agree": 8, "disagree": 0, "too_close_to_tell": 2}}, "r²SCAN against HSE06": {"on_each_member's_sign": {"agree": 4, "disagree": 0, "too_close_to_tell": 1}, "on_each_pair's_order": {"agree": 8, "disagree": 0, "too_close_to_tell": 2}, "mean_difference": 0.148, "mean_absolute_difference_as_percent_of_the_mean_size": 38.4, "mean_absolute_difference_in_changes_between_members_as_percent_of_their_mean_size": 12.0}, "TASK against HSE06": {"on_each_member's_sign": {"agree": 4, "disagree": 1}, "on_each_pair's_order": {"agree": 9, "disagree": 0, "too_close_to_tell": 1}, "mean_difference": 0.112, "mean_absolute_difference_as_percent_of_the_mean_size": 29.0, "mean_absolute_difference_in_changes_between_members_as_percent_of_their_mean_size": 59.7}, "LAK against HSE06": {"on_each_member's_sign": {"agree": 4, "disagree": 0, "too_close_to_tell": 1}, "on_each_pair's_order": {"agree": 9, "disagree": 0, "too_close_to_tell": 1}, "mean_difference": 0.0796, "mean_absolute_difference_as_percent_of_the_mean_size": 20.6, "mean_absolute_difference_in_changes_between_members_as_percent_of_their_mean_size": 47.5}}}, {"quantity": "the change in the gap once the lattice is free, in eV", "methods_and_checks": ["Plane-wave PAW calculations in VASP 6.6.1 (our patched build) of ordered supercells with the undoped lattice, on r²SCAN's structures (with rVV10 in a layered host), with no spin–orbit coupling. Our own script unfolds their bands onto the host's. None of these functionals has the carriers' dynamical screening, which narrows a real doped crystal's gap, and only the hybrid has part of their exchange. The gap's narrowing by carriers missed our check: for Si in β-Ga₂O₃ and Zn in GaAs, HSE06 gave only about 12% of that inferred from measurements, and the meta-GGAs about 5%. For 11 isovalent dopants in tetrahedral hosts and In₂O₃, HSE06's change of gap, with the lattice free, always had the measured sign, and a median error of 0.02 eV, or 18% (15 to 34% in the meta-GGAs). It missed our check on the differences between one host's dopants. The array's shape matters. For 147 dopants in two shapes of cell, scaled to one concentration, r²SCAN's change of gap differed by a median of 0.012 eV (28% of it), and for one in ten by over 0.04 eV, or more than its own size. The edges are the host's own, at Γ and at X, and each is the mean of any states that the dopant splits, at one k-point of the cell. Its own states, a split-off one or another valley may lie further into the gap. To that is added the undoped host's change of gap, in r²SCAN, under the strain that would free the doped cell."], "members": [{"member": "Be", "note": "In HSE06, r²SCAN, TASK and LAK its effect on the Fermi level is uncertain.", "HSE06": -0.168, "r²SCAN": -0.009, "TASK": 0.008, "LAK": -0.022}, {"member": "C", "note": "It lowers its site's symmetry to the point group 3m. In HSE06, r²SCAN, TASK and LAK it has a moment. In HSE06, r²SCAN, TASK and LAK a band edge isn't well defined."}, {"member": "Mg", "note": "In HSE06 its effect on the Fermi level is uncertain. In HSE06 it mixes so much with the band that its mass is rough.", "HSE06": -0.482, "r²SCAN": -0.341, "TASK": -0.288, "LAK": -0.378}, {"member": "Si", "note": "In HSE06, r²SCAN, TASK and LAK its effect on the Fermi level is uncertain.", "HSE06": -0.516, "r²SCAN": -0.356, "TASK": -0.436, "LAK": -0.438}, {"member": "Zn", "note": "In HSE06, r²SCAN, TASK and LAK its carriers are neither clearly free nor clearly bound. In HSE06, r²SCAN, TASK and LAK a band edge isn't well defined."}, {"member": "Ge", "note": "In HSE06, r²SCAN, TASK and LAK its effect on the Fermi level is uncertain.", "HSE06": -0.504, "r²SCAN": -0.353, "TASK": -0.437, "LAK": -0.435}, {"member": "Cd", "note": "In HSE06, r²SCAN, TASK and LAK it has a moment. In HSE06, r²SCAN, TASK and LAK its carriers are neither clearly free nor clearly bound. In HSE06, r²SCAN, TASK and LAK a band edge isn't well defined."}, {"member": "Sn", "note": "In HSE06, r²SCAN, TASK and LAK its effect on the Fermi level is uncertain. In TASK it mixes so much with the band that its mass is rough.", "HSE06": -0.588, "r²SCAN": -0.461, "TASK": -0.546, "LAK": -0.589}], "agreement": {"margin": 0.01, "all methods": {"on_each_member's_sign": {"agree": 4, "disagree": 0, "too_close_to_tell": 1}, "on_each_pair's_order": {"agree": 9, "disagree": 0, "too_close_to_tell": 1}}, "r²SCAN against HSE06": {"on_each_member's_sign": {"agree": 4, "disagree": 0, "too_close_to_tell": 1}, "on_each_pair's_order": {"agree": 9, "disagree": 0, "too_close_to_tell": 1}, "mean_difference": 0.148, "mean_absolute_difference_as_percent_of_the_mean_size": 32.7, "mean_absolute_difference_in_changes_between_members_as_percent_of_their_mean_size": 9.6}, "TASK against HSE06": {"on_each_member's_sign": {"agree": 4, "disagree": 0, "too_close_to_tell": 1}, "on_each_pair's_order": {"agree": 9, "disagree": 0, "too_close_to_tell": 1}, "mean_difference": 0.112, "mean_absolute_difference_as_percent_of_the_mean_size": 24.8, "mean_absolute_difference_in_changes_between_members_as_percent_of_their_mean_size": 47.3}, "LAK against HSE06": {"on_each_member's_sign": {"agree": 5, "disagree": 0}, "on_each_pair's_order": {"agree": 9, "disagree": 0, "too_close_to_tell": 1}, "mean_difference": 0.0792, "mean_absolute_difference_as_percent_of_the_mean_size": 17.6, "mean_absolute_difference_in_changes_between_members_as_percent_of_their_mean_size": 37.6}}}, {"quantity": "the Fermi level's depth into the valence band, in eV", "methods_and_checks": ["Plane-wave PAW calculations in VASP 6.6.1 (our patched build) of ordered supercells with the undoped lattice, on r²SCAN's structures (with rVV10 in a layered host), with no spin–orbit coupling. Our own script unfolds their bands onto the host's. The rise of the absorption edge, or of the Fermi level over the valence edge, missed our check: for 10 donors in oxides and GaN, HSE06's was always above the measured one, by a median of 0.24 eV, or 82%, and the meta-GGAs' by 0.23 to 0.29 eV. It had the right order in 39 of the 41 pairs of one lab's samples that differ by over 0.05 eV. Between two shapes of cell, for 120 donors and acceptors in r²SCAN, the dopant's effect on the Fermi level differed by a median of 0.006 eV (2% of its depth), and for one in ten by over 0.04 eV (9%). Its effect on the mass differed by under 4% of the mass for nine in ten."], "members": [{"member": "Be", "note": "In HSE06, r²SCAN, TASK and LAK its effect on the Fermi level is uncertain.", "HSE06": 0.495, "r²SCAN": 0.438, "TASK": 0.454, "LAK": 0.447}, {"member": "Mg", "note": "In HSE06 its effect on the Fermi level is uncertain. In HSE06 it mixes so much with the band that its mass is rough.", "HSE06": 0.366}]}, {"quantity": "the holes' optical mass, in free electron masses", "methods_and_checks": ["Plane-wave PAW calculations in VASP 6.6.1 (our patched build) of ordered supercells with the undoped lattice, on r²SCAN's structures (with rVV10 in a layered host), with no spin–orbit coupling. Our own script unfolds their bands onto the host's. The masses missed our check against measured plasma energies: for 10 pairs of host and dopant, HSE06's median error was 32%, and the meta-GGAs' 19 to 34%. In HSE06, Mo in In₂O₃ got no mass, and counts as a miss. P in Ge was within 1%, Sn in In₂O₃ about 10% too light, C in GaAs 45% too heavy, and Nb in SrTiO₃ 65% too light. Two labs' masses for Al in ZnO themselves differ by a factor of 1.8. Between two shapes of cell, for 120 donors and acceptors in r²SCAN, the dopant's effect on the Fermi level differed by a median of 0.006 eV (2% of its depth), and for one in ten by over 0.04 eV (9%). Its effect on the mass differed by under 4% of the mass for nine in ten."], "members": [{"member": "Be", "note": "In HSE06, r²SCAN, TASK and LAK its effect on the Fermi level is uncertain.", "HSE06": 0.749, "r²SCAN": 0.808, "TASK": 0.771, "LAK": 0.803}, {"member": "Mg", "note": "In HSE06 its effect on the Fermi level is uncertain. In HSE06 it mixes so much with the band that its mass is rough.", "HSE06": 0.993}]}, {"quantity": "the holes' optical mass over that of the undoped host's rigid bands with as many, less one, in %", "methods_and_checks": ["Plane-wave PAW calculations in VASP 6.6.1 (our patched build) of ordered supercells with the undoped lattice, on r²SCAN's structures (with rVV10 in a layered host), with no spin–orbit coupling. Our own script unfolds their bands onto the host's. Between two shapes of cell, for 120 donors and acceptors in r²SCAN, the dopant's effect on the Fermi level differed by a median of 0.006 eV (2% of its depth), and for one in ten by over 0.04 eV (9%). Its effect on the mass differed by under 4% of the mass for nine in ten."], "members": [{"member": "Be", "note": "In HSE06, r²SCAN, TASK and LAK its effect on the Fermi level is uncertain.", "HSE06": 2.0, "r²SCAN": 7.0, "TASK": 7.0, "LAK": 7.0}, {"member": "Mg", "note": "In HSE06 its effect on the Fermi level is uncertain. In HSE06 it mixes so much with the band that its mass is rough.", "HSE06": 35.0}]}, {"quantity": "the lattice's mean linear strain over the dopants' density, in Å³", "methods_and_checks": ["r²SCAN in VASP 6.6.1 (our patched build): the stress of an ordered supercell, relaxed at the undoped lattice, over the host's stiffness. Against measured lattices, for 17 dopants in Si, Ge, diamond, GaAs, GaSb and two oxides, the median error in the strain over the dopants' density was 0.25 Å³, or 9%, with every sign right, which passed our check. In those oxides, Nb's in SrTiO₃ was 1% too large, and Sn's in In₂O₃ 37% too small. It has no layered host."], "members": [{"member": "Be", "note": "In HSE06, r²SCAN, TASK and LAK its effect on the Fermi level is uncertain.", "r²SCAN": 0.85}, {"member": "C", "note": "It lowers its site's symmetry to the point group 3m. In HSE06, r²SCAN, TASK and LAK it has a moment. In HSE06, r²SCAN, TASK and LAK a band edge isn't well defined.", "r²SCAN": 0.37}, {"member": "Mg", "note": "In HSE06 its effect on the Fermi level is uncertain. In HSE06 it mixes so much with the band that its mass is rough.", "r²SCAN": 3.35}, {"member": "Si", "note": "In HSE06, r²SCAN, TASK and LAK its effect on the Fermi level is uncertain.", "r²SCAN": 2.44}, {"member": "Zn", "note": "In HSE06, r²SCAN, TASK and LAK its carriers are neither clearly free nor clearly bound. In HSE06, r²SCAN, TASK and LAK a band edge isn't well defined.", "r²SCAN": 3.2}, {"member": "Ge", "note": "In HSE06, r²SCAN, TASK and LAK its effect on the Fermi level is uncertain.", "r²SCAN": 3.45}, {"member": "Cd", "note": "In HSE06, r²SCAN, TASK and LAK it has a moment. In HSE06, r²SCAN, TASK and LAK its carriers are neither clearly free nor clearly bound. In HSE06, r²SCAN, TASK and LAK a band edge isn't well defined.", "r²SCAN": 5.28}, {"member": "Sn", "note": "In HSE06, r²SCAN, TASK and LAK its effect on the Fermi level is uncertain. In TASK it mixes so much with the band that its mass is rough.", "r²SCAN": 5.64}]}, {"quantity": "the scattering potential for holes, in eV Å³", "methods_and_checks": ["Plane-wave PAW calculations in VASP 6.6.1 (our patched build) of ordered supercells with the undoped lattice, on r²SCAN's structures (with rVV10 in a layered host), with no spin–orbit coupling. Our own script unfolds their bands onto the host's. The array folds host states near the valence edge onto each other, and the dopant's self-consistent potential mixes them. The scattering potential is the root-mean-square matrix element between those that first become nearly level, about 0.47 eV from the edge and 1.23 Å⁻¹ apart, times the cell's volume. Where a second band is nearly level at the same wavevector, the mean includes the element with it too, which may be zero by symmetry. In the Born approximation the rate of scattering between them goes as its square. It isn't a mobility, and says nothing of scattering between other states. It's left out where the dopant mixes them strongly with further levels. It hasn't been checked against measurements."], "members": [{"member": "Be", "note": "In HSE06, r²SCAN, TASK and LAK its effect on the Fermi level is uncertain.", "HSE06": 40.0, "r²SCAN": 34.0, "TASK": 33.0, "LAK": 34.0}, {"member": "Mg", "note": "In HSE06 its effect on the Fermi level is uncertain. In HSE06 it mixes so much with the band that its mass is rough.", "HSE06": 71.0, "r²SCAN": 62.0, "TASK": 59.0, "LAK": 63.0}], "agreement": {"margin": 10.0, "all methods": {"on_each_member's_sign": {"agree": 2, "disagree": 0}, "on_each_pair's_order": {"agree": 1, "disagree": 0}}, "r²SCAN against HSE06": {"on_each_member's_sign": {"agree": 2, "disagree": 0}, "on_each_pair's_order": {"agree": 1, "disagree": 0}, "mean_difference": -7.5, "mean_absolute_difference_as_percent_of_the_mean_size": 13.5, "mean_absolute_difference_in_changes_between_members_as_percent_of_their_mean_size": 9.7}, "TASK against HSE06": {"on_each_member's_sign": {"agree": 2, "disagree": 0}, "on_each_pair's_order": {"agree": 1, "disagree": 0}, "mean_difference": -9.5, "mean_absolute_difference_as_percent_of_the_mean_size": 17.1, "mean_absolute_difference_in_changes_between_members_as_percent_of_their_mean_size": 16.1}, "LAK against HSE06": {"on_each_member's_sign": {"agree": 2, "disagree": 0}, "on_each_pair's_order": {"agree": 1, "disagree": 0}, "mean_difference": -7.0, "mean_absolute_difference_as_percent_of_the_mean_size": 12.6, "mean_absolute_difference_in_changes_between_members_as_percent_of_their_mean_size": 6.5}}}, {"quantity": "the Fermi level's depth into the conduction band, in eV", "methods_and_checks": ["Plane-wave PAW calculations in VASP 6.6.1 (our patched build) of ordered supercells with the undoped lattice, on r²SCAN's structures (with rVV10 in a layered host), with no spin–orbit coupling. Our own script unfolds their bands onto the host's. The rise of the absorption edge, or of the Fermi level over the valence edge, missed our check: for 10 donors in oxides and GaN, HSE06's was always above the measured one, by a median of 0.24 eV, or 82%, and the meta-GGAs' by 0.23 to 0.29 eV. It had the right order in 39 of the 41 pairs of one lab's samples that differ by over 0.05 eV. Between two shapes of cell, for 120 donors and acceptors in r²SCAN, the dopant's effect on the Fermi level differed by a median of 0.006 eV (2% of its depth), and for one in ten by over 0.04 eV (9%). Its effect on the mass differed by under 4% of the mass for nine in ten."], "members": [{"member": "Si", "note": "In HSE06, r²SCAN, TASK and LAK its effect on the Fermi level is uncertain.", "HSE06": 1.26, "r²SCAN": 1.175, "TASK": 1.254, "LAK": 1.163}, {"member": "Ge", "note": "In HSE06, r²SCAN, TASK and LAK its effect on the Fermi level is uncertain.", "HSE06": 1.234, "r²SCAN": 1.144, "TASK": 1.218, "LAK": 1.133}, {"member": "Sn", "note": "In HSE06, r²SCAN, TASK and LAK its effect on the Fermi level is uncertain. In TASK it mixes so much with the band that its mass is rough.", "HSE06": 1.059, "r²SCAN": 0.972, "TASK": 1.022, "LAK": 0.953}], "agreement": {"margin": 0.03, "all methods": {"on_each_member's_sign": {"agree": 3, "disagree": 0}, "on_each_pair's_order": {"agree": 2, "disagree": 0, "too_close_to_tell": 1}}, "r²SCAN against HSE06": {"on_each_member's_sign": {"agree": 3, "disagree": 0}, "on_each_pair's_order": {"agree": 2, "disagree": 0, "too_close_to_tell": 1}, "mean_difference": -0.0873, "mean_absolute_difference_as_percent_of_the_mean_size": 7.4, "mean_absolute_difference_in_changes_between_members_as_percent_of_their_mean_size": 2.5}, "TASK against HSE06": {"on_each_member's_sign": {"agree": 3, "disagree": 0}, "on_each_pair's_order": {"agree": 2, "disagree": 0, "too_close_to_tell": 1}, "mean_difference": -0.0197, "mean_absolute_difference_as_percent_of_the_mean_size": 1.7, "mean_absolute_difference_in_changes_between_members_as_percent_of_their_mean_size": 15.4}, "LAK against HSE06": {"on_each_member's_sign": {"agree": 3, "disagree": 0}, "on_each_pair's_order": {"agree": 2, "disagree": 0, "too_close_to_tell": 1}, "mean_difference": -0.101, "mean_absolute_difference_as_percent_of_the_mean_size": 8.6, "mean_absolute_difference_in_changes_between_members_as_percent_of_their_mean_size": 4.5}}}, {"quantity": "the electrons' optical mass, in free electron masses", "methods_and_checks": ["Plane-wave PAW calculations in VASP 6.6.1 (our patched build) of ordered supercells with the undoped lattice, on r²SCAN's structures (with rVV10 in a layered host), with no spin–orbit coupling. Our own script unfolds their bands onto the host's. The masses missed our check against measured plasma energies: for 10 pairs of host and dopant, HSE06's median error was 32%, and the meta-GGAs' 19 to 34%. In HSE06, Mo in In₂O₃ got no mass, and counts as a miss. P in Ge was within 1%, Sn in In₂O₃ about 10% too light, C in GaAs 45% too heavy, and Nb in SrTiO₃ 65% too light. Two labs' masses for Al in ZnO themselves differ by a factor of 1.8. Between two shapes of cell, for 120 donors and acceptors in r²SCAN, the dopant's effect on the Fermi level differed by a median of 0.006 eV (2% of its depth), and for one in ten by over 0.04 eV (9%). Its effect on the mass differed by under 4% of the mass for nine in ten."], "members": [{"member": "Si", "note": "In HSE06, r²SCAN, TASK and LAK its effect on the Fermi level is uncertain.", "HSE06": 0.44, "r²SCAN": 0.466, "TASK": 0.439, "LAK": 0.466}, {"member": "Ge", "note": "In HSE06, r²SCAN, TASK and LAK its effect on the Fermi level is uncertain.", "HSE06": 0.451, "r²SCAN": 0.48, "TASK": 0.454, "LAK": 0.48}, {"member": "Sn", "note": "In HSE06, r²SCAN, TASK and LAK its effect on the Fermi level is uncertain. In TASK it mixes so much with the band that its mass is rough.", "HSE06": 0.53, "r²SCAN": 0.588, "TASK": 0.57, "LAK": 0.588}], "agreement": {"margin": 0.04, "all methods": {"on_each_member's_sign": {"agree": 3, "disagree": 0}, "on_each_pair's_order": {"agree": 2, "disagree": 0, "too_close_to_tell": 1}}, "r²SCAN against HSE06": {"on_each_member's_sign": {"agree": 3, "disagree": 0}, "on_each_pair's_order": {"agree": 2, "disagree": 0, "too_close_to_tell": 1}, "mean_difference": 0.0377, "mean_absolute_difference_as_percent_of_the_mean_size": 8.0, "mean_absolute_difference_in_changes_between_members_as_percent_of_their_mean_size": 35.6}, "TASK against HSE06": {"on_each_member's_sign": {"agree": 3, "disagree": 0}, "on_each_pair's_order": {"agree": 2, "disagree": 0, "too_close_to_tell": 1}, "mean_difference": 0.014, "mean_absolute_difference_as_percent_of_the_mean_size": 3.1, "mean_absolute_difference_in_changes_between_members_as_percent_of_their_mean_size": 45.6}, "LAK against HSE06": {"on_each_member's_sign": {"agree": 3, "disagree": 0}, "on_each_pair's_order": {"agree": 2, "disagree": 0, "too_close_to_tell": 1}, "mean_difference": 0.0377, "mean_absolute_difference_as_percent_of_the_mean_size": 8.0, "mean_absolute_difference_in_changes_between_members_as_percent_of_their_mean_size": 35.6}}}, {"quantity": "the electrons' optical mass over that of the undoped host's rigid bands with as many, less one, in %", "methods_and_checks": ["Plane-wave PAW calculations in VASP 6.6.1 (our patched build) of ordered supercells with the undoped lattice, on r²SCAN's structures (with rVV10 in a layered host), with no spin–orbit coupling. Our own script unfolds their bands onto the host's. Between two shapes of cell, for 120 donors and acceptors in r²SCAN, the dopant's effect on the Fermi level differed by a median of 0.006 eV (2% of its depth), and for one in ten by over 0.04 eV (9%). Its effect on the mass differed by under 4% of the mass for nine in ten."], "members": [{"member": "Si", "note": "In HSE06, r²SCAN, TASK and LAK its effect on the Fermi level is uncertain.", "HSE06": -6.0, "r²SCAN": -3.0, "TASK": -4.0, "LAK": -4.0}, {"member": "Ge", "note": "In HSE06, r²SCAN, TASK and LAK its effect on the Fermi level is uncertain.", "HSE06": -3.0, "r²SCAN": 0.0, "TASK": 0.0, "LAK": -1.0}, {"member": "Sn", "note": "In HSE06, r²SCAN, TASK and LAK its effect on the Fermi level is uncertain. In TASK it mixes so much with the band that its mass is rough.", "HSE06": 13.0, "r²SCAN": 22.0, "TASK": 25.0, "LAK": 21.0}], "agreement": {"margin": 8.0, "all methods": {"on_each_member's_sign": {"agree": 1, "disagree": 0, "too_close_to_tell": 2}, "on_each_pair's_order": {"agree": 2, "disagree": 0, "too_close_to_tell": 1}}, "r²SCAN against HSE06": {"on_each_member's_sign": {"agree": 1, "disagree": 0, "too_close_to_tell": 2}, "on_each_pair's_order": {"agree": 2, "disagree": 0, "too_close_to_tell": 1}, "mean_difference": 5.0, "mean_absolute_difference_as_percent_of_the_mean_size": null, "mean_absolute_difference_in_changes_between_members_as_percent_of_their_mean_size": 31.6}, "TASK against HSE06": {"on_each_member's_sign": {"agree": 1, "disagree": 0, "too_close_to_tell": 2}, "on_each_pair's_order": {"agree": 2, "disagree": 0, "too_close_to_tell": 1}, "mean_difference": 5.67, "mean_absolute_difference_as_percent_of_the_mean_size": null, "mean_absolute_difference_in_changes_between_members_as_percent_of_their_mean_size": 52.6}, "LAK against HSE06": {"on_each_member's_sign": {"agree": 1, "disagree": 0, "too_close_to_tell": 2}, "on_each_pair's_order": {"agree": 2, "disagree": 0, "too_close_to_tell": 1}, "mean_difference": 4.0, "mean_absolute_difference_as_percent_of_the_mean_size": null, "mean_absolute_difference_in_changes_between_members_as_percent_of_their_mean_size": 31.6}}}]}